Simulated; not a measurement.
{"formula": "SrCrF4", "space_group": "I4/mcm", "property": "electric field gradients and quadrupole couplings", "method": {"name": "r²SCAN+U (U = 1 eV on Cr)", "program": "dft", "known_error": "In our tests on 74 crystals, none a known magnet or with a U, 83 quadrupole couplings lay typically 10% from the measured ones, but small ones can be far off, and in four salts with nearly degenerate d orbitals Fe's Mössbauer splittings were mostly 1.6 to 3 times too large."}, "notes": ["The gradients are for atoms at rest. Vzz is the tensor's principal value of largest size. A coupling is the size of eQVzz/h, for the isotope's tabulated quadrupole moment Q (Stone, IAEA, INDC(NDS)-0833, 2021).", "The gradients are those of the magnetic state, whose order, uneven filling of the orbitals or slight distortion can give a site a gradient or an asymmetry that the structure's symmetry forbids. Where it makes a site's atoms differ, the largest is given. An NQR line leaves out the hyperfine field of that order, which would split it.", "The remaining notes are on the crystal's structure and ground state.", "In our tests on five chlorides and bromides, the gap in r²SCAN with a U was up to 1.5 eV too narrow. We have tested no fluoride, whose gap may be several eV too narrow.", "r²SCAN+U can choose the wrong magnetic order, or give one to a crystal that really has none.", "With a U, an order of the d orbitals can distort a crystal far more than it really does."], "caution": "The crystal's structure or ground state is in some doubt; see the notes after the results.", "structure": {"cell": {"a": 5.688, "c": 10.878}, "sites": [["Sr", "4a", 0, 0, 0.25], ["Cr", "4d", 0, 0.5, 0.5], ["F", "16l", 0.176, 0.676, 0.126]], "relaxed_in": "r²SCAN+U (U = 1 eV on Cr)", "starting_structure": "a calculated one from the Materials Project"}, "values": {"sites": {"Sr": {"Vzz_1e21_V_per_m2": 2.95, "asymmetry": 0.0, "isotope": "87Sr", "quadrupole_coupling_size_MHz": 21.7, "highest_NQR_line_MHz": 3.62}, "Cr": {"Vzz_1e21_V_per_m2": 0.9, "asymmetry": 0.68, "Vzz_axis": "at right angles to c", "isotope": "53Cr", "quadrupole_coupling_size_MHz": 3.27, "highest_NQR_line_MHz": 1.76}, "F": {"Vzz_1e21_V_per_m2": 5.14, "asymmetry": 0.37}}}, "ground_state": {"method": "r²SCAN+U", "program": "dft", "energy_above_hull_meV_per_atom": 0, "magnetic_order": "ferromagnetic", "kind_of_order_is_decided_in_this_method": false}, "notes_on_the_results": {"notes": ["By Löwdin's projections, Cr's d orbitals hold 4.40 electrons, and dxy + dx²−y² − (dxz + dyz)/2 − dz² is −0.63, with z along the axis of Vzz. These counts move charge from anions to cations, so they compare only between sites with like neighbours, and to about 0.03 electron. A positive imbalance makes Vzz more positive, but uneven p orbitals, which aren't counted, often outweigh it.", "The remaining notes are on the crystal's structure and ground state.", "The crystal's relaxation moved far from the starting structure.", "Learned potentials relaxed some other structures of this formula and put them higher, and DFT didn't calculate them, so one may still be lower.", "The lowest calculated mixture of competing phases rests on the fitted energy of Cr, with which that metal's compounds are usually off by 0.1 eV for each of its atoms, and seldom by over 0.3. Alloys and other metal-rich compounds of Cr are left out in r²SCAN+U, and one of them might lower the mixture.", "The magnetic order is undecided, since the lowest states are too close to rank with confidence.", "The gap depends on the order: in r²SCAN+U and on the same k-points, another state, with opposed spins and no net moment, has a gap that is 0.18 eV wider.", "The electrons with a U may settle in several states, and this is the lowest that a search found in this cell."]}, "run_times": {"this_property": ["r²SCAN+U single point with electric field gradients (12 atoms, 256 k-points, spin-polarised): 52 s on 4 vCPUs (AMD EPYC).", "r²SCAN+U single point (12 atoms, 256 k-points, spin-polarised): 42 s on 4 vCPUs (AMD EPYC).", "Together these used 6.3 vCPU-minutes."]}}